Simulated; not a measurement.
{"material": "P4/mmm NbIr(101) on R-3m Bi₄Se₃(0001)", "family": "joints between two conductors", "design": {"substrate": "Bi4Se3", "film": "NbIr", "fit": 1}, "method": "One abrupt interface between two stoichiometric slabs in vacuum, at 0 K, with the film strained to the substrate. Indices are on the axes of each space group's standard setting. Each crystal was relaxed beforehand in r²SCAN+rVV10 in VASP. The learned potential PET-MAD ranked its faces and endings, and with D3 chose the arrangement, and but for magnetic metals and some other magnets set the film's thinning and inner displacements and each slab's far face, which DFT holds as they are. r²SCAN+rVV10 in our DFT code (PAW, 480 eV, dipole correction) relaxed up to 6 Å on each side of the interface, and the same atoms of each slab alone, for up to three pairs of endings. The values are those of the pair with the highest work of separation less the cost of its two cuts, which is the potential's less what the bare slabs gain in DFT.", "check_against_measurements": {"summary": "The works were compared with published values for 30 pairs. The 6 pairs of solid elements, whose values rest on estimated surface energies, were 0.27 J/m² off (root mean square), but the 24 of a metal on a carbide, nitride or boride, mostly measured as liquid drops and then raised by 28% (the median by which the solid metals' calculated surface energies exceed their liquids' measured surface tensions), were 1.3 J/m² too high on average, and their differences hardly beat predicting none (1.15 against 1.26 J/m²). The work functions of 41 faces, nearly all of elements, were 0.31 eV off, and 0.11 eV too low on average. Works between other compounds, and the distance, are unchecked. About a fifth of the library was added after this comparison: most of its magnets, ordered alloys and semimetals, every crystal of over 24 atoms, and those with Pr, Nd or a noble gas.", "properties": {"work of separation": {"bar": "missed, with an error in a change of 1.18 J/m², against a bar of 0.45 and 1.44 for predicting no change", "least_change_taken_as_resolved": "1.45 J/m²"}, "contact potential": {"bar": "missed, with an error in a change of 0.41 eV, against a bar of 0.30 and 0.82 for predicting no change", "least_change_taken_as_resolved": "0.45 eV"}}}, "warnings": ["Nothing tests how far the two crystals would react in time, or whether this interface could be grown. Other faces, endings or oxygen contents can give very different values."], "caution": "Some of these results are doubtful; see the notes after them.", "substrate": {"formula": "Bi4Se3", "space_group": "R-3m", "lattice_lengths_A": [4.275, 4.275, 40.73], "face": "(0001)", "cells_in_the_ending": 1, "outer_planes_before_relaxing": "Se, Bi at 1.5 Å", "on_the_relaxed_bare_face": "each element's outermost atom lies at a depth of 0.0 Å for Se and 1.5 Å for Bi", "bare_work_function_eV": 5.0}, "film": {"formula": "NbIr", "space_group": "P4/mmm", "lattice_lengths_A": [2.853, 2.853, 3.857], "face": "(101)", "cells_in_the_ending": 1, "outer_planes_before_relaxing": "NbIr, NbIr at 2.3 Å", "on_the_relaxed_bare_face": "each element's outermost atom lies at a depth of 0.0 Å for Nb and 0.2 Å for Ir", "note": "The lattice lengths are the unstrained crystal's, and the bare levels the strained film's.", "bare_work_function_eV": 4.38}, "fit": "7 cells of NbIr(101) on 6 of Bi₄Se₃(0001), with [12-1] along [10-10], in 95.0 Å² and 126 atoms; the film is strained by +1.0% and −1.9% in the plane and +0.4% along its normal", "values": {"work_of_separation_J_per_m2": 2.06, "shortest_distance_across_A": 2.44, "contact_potential_eV": -0.62}, "standard_errors": {}, "definitions": {"work_of_separation_J_per_m2": "The energy to part the interface into two relaxed slabs, with the film still strained.", "shortest_distance_across_A": "The shortest distance between an atom of the substrate and one of the film.", "contact_potential_eV": "The film's work function less the substrate's, on the bare faces that join."}, "search": ["the learned potential PET-MAD, with D3's dispersion, relaxed 32 placings of 2 pairs of endings, and has a work of separation of 2.17 J/m² for this one", "Bi₄Se₃ ends, before relaxing and in one cell of its face, in Se, Bi at 1.5 Å", "NbIr ends, before relaxing and in one cell of its face, in NbIr, NbIr at 2.3 Å", "NbIr's (101) is (111) on the fcc-like axes that are often used for it"], "other_endings": ["in the same DFT with Bi₄Se₃ ending in Bi, Bi at 1.7 Å, which ranks 0.71 J/m² behind: contact potential −0.04 eV and work of separation 1.35 J/m², with a bare work function of 4.42 eV for Bi₄Se₃ and Ir–Bi nearest across (its joined cell's furthest atom, of Bi, moved 1.48 Å; less sure, for a rearranged joined cell)"], "bonding": "shortest distance across 2.44 Å (Ir–Se, the film's atom first); contacts within 1.17 times their covalent radii and 0.7 Å of both atoms' shortest: Ir–Se 6.3 per nm² at 2.44–2.62 Å, Nb–Se 12.6 per nm² at 2.52–2.67 Å, Ir–Bi 1.1 per nm² at 2.74 Å, Nb–Bi 2.1 per nm² at 3.08–3.09 Å", "structure": {"cell_A": [[0.0, 7.404, 0.0], [-12.824, 0.0, 0.0], [0.0, 0.0, 38.4]], "symbols": "Bi Bi Se Bi Se Bi Se Bi Bi Se Bi Se Bi Se Bi Bi Se Bi Se Bi Se Bi Bi Se Bi Se Bi Se Bi Bi Se Bi Se Bi Se Bi Bi Se Bi Se Bi Se Nb Ir Nb Ir Nb Ir Nb Ir Nb Ir Nb Ir Nb Ir Nb Ir Nb Ir Nb Ir Nb Ir Nb Ir Nb Ir Nb Ir Nb Ir Nb Ir Nb Ir Nb Ir Nb Ir Nb Ir Nb Ir Nb Ir Nb Ir Nb Ir Nb Ir Nb Ir Nb Ir Nb Ir Nb Ir Nb Ir Nb Ir Nb Ir Nb Ir Nb Ir Nb Ir Nb Ir Nb Ir Nb Ir Nb Ir Nb Ir Nb Ir Nb Ir", "substrate_atoms": 42, "positions_from_the_learned_potential_A": [[-6.41, 1.23, 6.51], [-10.69, 3.7, 8.26], [-8.55, 2.47, 10.85], [-6.41, 1.23, 12.36], [-8.46, 7.31, 14.19], [-7.3, 1.58, 17.49], [-4.08, 0.61, 18.31], [-8.55, 4.94, 6.51], [-12.82, 0.0, 8.26], [-10.69, 6.17, 10.85], [-8.55, 4.94, 12.36], [-10.68, 3.69, 13.96], [-10.8, 5.36, 16.11], [-7.66, 4.76, 18.33], [-2.14, 1.23, 6.51], [-6.41, 3.7, 8.26], [-4.27, 2.47, 10.85], [-2.14, 1.23, 12.36], [-4.4, 0.09, 14.34], [-4.67, 2.48, 16.03], [-0.48, 0.1, 18.38], [-4.27, 4.94, 6.51], [-8.55, 0.0, 8.26], [-6.41, 6.17, 10.85], [-4.27, 4.94, 12.36], [-6.35, 3.73, 14.12], [-6.56, 6.37, 15.93], [-4.07, 4.41, 18.23], [-10.69, 1.23, 6.51], [-2.14, 3.7, 8.26], [-12.82, 2.47, 10.85], [-10.69, 1.23, 12.36], [-0.08, 0.01, 14.08], [-10.38, 2.75, 17.69], [-9.86, 7.06, 18.36], [-12.82, 4.94, 6.51], [-4.27, 0.0, 8.26], [-2.14, 6.17, 10.85], [-12.82, 4.94, 12.36], [-2.06, 3.76, 14.16], [-1.07, 5.67, 16.06], [-0.57, 3.69, 18.29], [-0.44, 1.96, 31.89], [-3.19, 1.45, 31.74], [-2.38, 0.29, 29.48], [-1.5, 2.9, 29.64], [-3.7, 6.55, 27.22], [-2.78, 1.79, 27.23], [-1.33, 1.2, 24.92], [-4.08, 0.67, 24.92], [-2.72, 0.06, 22.68], [-1.75, 2.7, 22.54], [-0.49, 1.92, 20.19], [-3.17, 1.47, 20.46], [-11.44, 7.25, 31.89], [-1.35, 6.74, 31.74], [-0.55, 5.58, 29.48], [-12.49, 0.79, 29.64], [-1.87, 4.44, 27.22], [-0.95, 7.08, 27.23], [-12.33, 6.49, 24.92], [-2.25, 5.96, 24.92], [-0.82, 5.28, 22.66], [-12.77, 0.56, 22.58], [-11.53, 7.21, 20.24], [-1.51, 6.61, 20.51], [-2.28, 4.08, 31.89], [-5.02, 3.56, 31.74], [-4.22, 2.4, 29.48], [-3.33, 5.02, 29.64], [-5.53, 1.27, 27.22], [-4.62, 3.91, 27.23], [-3.17, 3.32, 24.92], [-5.91, 2.79, 24.92], [-4.55, 2.19, 22.65], [-3.56, 4.84, 22.52], [-2.33, 4.03, 20.14], [-5.08, 3.52, 20.44], [-5.94, 0.91, 31.89], [-8.68, 0.39, 31.74], [-7.88, 6.63, 29.48], [-6.99, 1.85, 29.64], [-9.2, 5.5, 27.22], [-8.28, 0.74, 27.23], [-6.83, 0.14, 24.92], [-9.58, 7.02, 24.92], [-8.21, 6.34, 22.6], [-7.28, 1.6, 22.57], [-5.96, 0.93, 20.17], [-8.67, 0.4, 20.43], [-4.11, 6.2, 31.89], [-6.85, 5.68, 31.74], [-6.05, 4.52, 29.48], [-5.16, 7.13, 29.64], [-7.37, 3.38, 27.22], [-6.45, 6.02, 27.23], [-5.0, 5.43, 24.92], [-7.74, 4.9, 24.92], [-6.35, 4.26, 22.63], [-5.41, 6.94, 22.54], [-4.17, 6.18, 20.13], [-6.81, 5.74, 20.41], [-7.77, 3.02, 31.89], [-10.52, 2.5, 31.74], [-9.71, 1.34, 29.48], [-8.83, 3.96, 29.64], [-11.03, 0.21, 27.22], [-10.11, 2.85, 27.23], [-8.66, 2.26, 24.92], [-11.41, 1.73, 24.92], [-10.02, 1.06, 22.65], [-9.07, 3.75, 22.51], [-7.78, 2.97, 20.19], [-10.53, 2.49, 20.42], [-9.6, 5.14, 31.89], [-12.35, 4.62, 31.74], [-11.54, 3.46, 29.48], [-10.66, 6.08, 29.64], [-0.04, 2.32, 27.22], [-11.94, 4.97, 27.23], [-10.49, 4.37, 24.92], [-0.42, 3.84, 24.92], [-11.83, 3.16, 22.64], [-10.92, 5.84, 22.54], [-9.67, 5.04, 20.05], [-12.34, 4.6, 20.42]], "relaxed_positions_A": [[-6.41, 1.23, 6.51], [-10.69, 3.7, 8.26], [-8.55, 2.47, 10.85], [-6.41, 1.23, 12.36], [-8.48, 7.29, 14.22], [-7.25, 1.65, 17.44], [-4.09, 0.65, 18.34], [-8.55, 4.94, 6.51], [-12.82, 0.0, 8.26], [-10.69, 6.17, 10.85], [-8.55, 4.94, 12.36], [-10.68, 3.67, 14.0], [-10.9, 5.37, 16.14], [-7.66, 4.81, 18.36], [-2.14, 1.23, 6.51], [-6.41, 3.7, 8.26], [-4.27, 2.47, 10.85], [-2.14, 1.23, 12.36], [-4.36, 0.07, 14.34], [-4.65, 2.53, 15.97], [-0.56, 0.05, 18.45], [-4.27, 4.94, 6.51], [-8.55, 0.0, 8.26], [-6.41, 6.17, 10.85], [-4.27, 4.94, 12.36], [-6.36, 3.76, 14.15], [-6.53, 6.44, 15.92], [-4.1, 4.43, 18.17], [-10.69, 1.23, 6.51], [-2.14, 3.7, 8.26], [-12.82, 2.47, 10.85], [-10.69, 1.23, 12.36], [-0.09, 0.05, 14.11], [-10.4, 2.7, 17.67], [-9.86, 7.08, 18.38], [-12.82, 4.94, 6.51], [-4.27, 0.0, 8.26], [-2.14, 6.17, 10.85], [-12.82, 4.94, 12.36], [-2.08, 3.73, 14.19], [-1.17, 5.69, 15.99], [-0.54, 3.69, 18.31], [-0.47, 1.95, 31.9], [-3.21, 1.43, 31.75], [-2.41, 0.27, 29.49], [-1.52, 2.89, 29.65], [-3.73, 6.54, 27.23], [-2.81, 1.78, 27.23], [-1.36, 1.19, 24.93], [-4.1, 0.65, 24.93], [-2.73, 0.11, 22.7], [-1.74, 2.71, 22.56], [-0.48, 1.91, 20.22], [-3.18, 1.48, 20.48], [-11.46, 7.24, 31.9], [-1.38, 6.72, 31.75], [-0.57, 5.56, 29.49], [-12.51, 0.77, 29.65], [-1.89, 4.42, 27.23], [-0.98, 7.07, 27.23], [-12.35, 6.47, 24.93], [-2.27, 5.94, 24.93], [-0.77, 5.27, 22.7], [-12.78, 0.56, 22.61], [-11.55, 7.24, 20.26], [-1.59, 6.54, 20.55], [-2.3, 4.06, 31.9], [-5.04, 3.55, 31.75], [-4.24, 2.39, 29.49], [-3.35, 5.0, 29.65], [-5.56, 1.25, 27.23], [-4.64, 3.89, 27.23], [-3.19, 3.3, 24.93], [-5.94, 2.77, 24.93], [-4.56, 2.24, 22.66], [-3.5, 4.89, 22.48], [-2.35, 4.0, 20.11], [-5.06, 3.55, 20.44], [-5.96, 0.89, 31.9], [-8.71, 0.37, 31.75], [-7.9, 6.62, 29.49], [-7.02, 1.83, 29.65], [-9.22, 5.48, 27.23], [-8.3, 0.72, 27.23], [-6.85, 0.13, 24.93], [-9.6, 7.0, 24.93], [-8.18, 6.37, 22.61], [-7.28, 1.61, 22.6], [-5.99, 0.93, 20.16], [-8.67, 0.42, 20.47], [-4.13, 6.18, 31.9], [-6.87, 5.66, 31.75], [-6.07, 4.5, 29.49], [-5.19, 7.12, 29.65], [-7.39, 3.36, 27.23], [-6.47, 6.01, 27.23], [-5.02, 5.42, 24.93], [-7.77, 4.89, 24.93], [-6.3, 4.28, 22.65], [-5.39, 6.96, 22.54], [-4.2, 6.19, 20.09], [-6.8, 5.75, 20.44], [-7.79, 3.01, 31.9], [-10.54, 2.49, 31.75], [-9.74, 1.33, 29.49], [-8.85, 3.95, 29.65], [-11.05, 0.19, 27.23], [-10.14, 2.83, 27.23], [-8.69, 2.24, 24.93], [-11.43, 1.71, 24.93], [-10.04, 1.11, 22.67], [-9.05, 3.78, 22.48], [-7.76, 2.99, 20.17], [-10.51, 2.5, 20.4], [-9.63, 5.12, 31.9], [-12.37, 4.6, 31.75], [-11.57, 3.44, 29.49], [-10.68, 6.06, 29.65], [-0.06, 2.31, 27.23], [-11.97, 4.95, 27.23], [-10.52, 4.36, 24.93], [-0.44, 3.83, 24.93], [-11.79, 3.17, 22.64], [-10.9, 5.85, 22.54], [-9.71, 5.06, 20.05], [-12.35, 4.61, 20.44]], "largest_force_eV_per_A": 0.043}, "notes_on_the_results": {"warnings": ["Bi₄Se₃ has few states at its Fermi level, which its faces, strain or doping can therefore move, and it's calculated without spin–orbit coupling.", "The joined cell has rearranged, moving an atom of Bi in Bi₄Se₃ by 2.9 Å, and another search could end elsewhere.", "The crystals have begun to react or mix, and the values include that. These atoms have lost at least half of their shortest bonds to their own crystal, and are bonded to the other: 1 Bi of Bi₄Se₃ (from Se to Nb), 1 Se of Bi₄Se₃ (from Bi to Ir), 1 Se of Bi₄Se₃ (from Bi to Nb) and 1 Bi of Bi₄Se₃ (from Se to Ir).", "In the joined cell, through much of the slab of Bi₄Se₃, some distances between neighbours have changed by about 0.5 Å beyond any strain, so it may no longer have the structure that is named."]}, "run_times": ["structure search with the learned potential PET-MAD and D3 (126 atoms): 474 s on 16 vCPUs (AMD EPYC).", "r²SCAN+rVV10 relaxation of a slab in our DFT code, 5 runs (42 to 126 atoms): 45 to 447 s each on 16 vCPUs (AMD EPYC, Intel Xeon).", "r²SCAN+rVV10 single point of a slab in our DFT code, 3 runs (84 to 126 atoms): 36 to 466 s each on 60 vCPUs (AMD EPYC, Intel Xeon).", "r²SCAN+rVV10 single point of a slab in our DFT code, 2 runs (42 atoms): 52 to 57 s each on 16 vCPUs (AMD EPYC)."]}